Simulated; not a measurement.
{"formula": "Rb2Co2O3", "space_group": "Pnma", "property": "Bader charges", "method": {"name": "r²SCAN+U (U = 2.3 eV on Co), with Bader's analysis of the density", "program": "our DFT code", "known_error": "In our tests on over 100 crystals, our DFT code's and VASP's mean charges of an element differed by 0.01 e in the median, and by about 0.3 e at most, in perchlorates, where our DFT code's match a calculation with all the electrons."}, "notes": ["A Bader charge is not an oxidation state: in a salt it's usually smaller, and in an alloy it also counts how the atoms share the space.", "Our own script averages the atoms' charges, and gives any maximum of the density on a bond between two like atoms of a non-metal or metalloid to those atoms.", "The remaining notes are on the crystal's structure and ground state.", "In our tests on oxides, the gap in r²SCAN with a U missed measured ones by 0.5 eV on average, and was about as often too wide as too narrow.", "r²SCAN+U can choose the wrong magnetic order, or give one to a crystal that really has none."], "caution": "The crystal's structure or ground state is in some doubt; see the notes after the results.", "values": {"mean_charges_e": {"Rb": 0.83, "Co": 1.11, "O": -1.3}, "mean_basin_volumes_Å3": {"Rb": 27.5, "Co": 16.9, "O": 17.5}}, "structure": {"cell": {"a": 11.846, "b": 6.072, "c": 7.937}, "sites": [["Rb", "4c", 0.0607, 0.25, 0.1232], ["Rb", "4c", 0.38, 0.25, 0.9985], ["Co", "4c", 0.1473, 0.25, 0.7251], ["Co", "4c", 0.2674, 0.25, 0.4053], ["O", "4c", 0.1236, 0.25, 0.4862], ["O", "8d", 0.1448, -0.0103, 0.8385]], "relaxed_in": "r²SCAN+U (U = 2.3 eV on Co)", "starting_structure": "a measured one from the Crystallography Open Database"}, "ground_state": {"method": "r²SCAN+U", "program": "our DFT code", "energy_above_hull_meV_per_atom": 17, "magnetic_order": "ferrimagnetic"}, "notes_on_the_results": {"notes": ["The remaining notes are on the crystal's structure and ground state.", "Learned potentials relaxed some other structures of this formula and put them higher, and DFT didn't calculate them, so one may still be lower.", "Its opposed Co moments are equal, as in an antiferromagnet, and it counts as ferrimagnetic only because no symmetry relates their sites."]}, "run_times": {"this_property": ["Our DFT code, r²SCAN+U single point with Bader charges (28 atoms, 72 k-points, spin-polarised): 58 s on 16 vCPUs (AMD EPYC)."]}}